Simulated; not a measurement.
{"formula": "AgMn4O8", "space_group": "C2/m", "property": "magnetocrystalline anisotropy and orbital moments", "method": {"name": "r²SCAN with spin–orbit coupling, by second variation with a local stand-in for r²SCAN's exchange–correlation kernel in the spins' response", "program": "dft", "known_error": "On 20 ferromagnetic metals in our tests, given their measured structures and orders, it had the measured easy direction for 15 and the anisotropy constant within a factor of two for 10, but another order can reverse its sign."}, "notes": ["The finest k-mesh has 1,960 points, with 100 empty bands and a smearing of 0.1 eV.", "An element's sites are numbered as they come in the structure.", "The remaining notes are on the crystal's structure and ground state.", "The crystal lies 78 meV per atom above another structure of this formula, one from OQMD in space group I4/m.", "r²SCAN+U can choose the wrong magnetic order, or give one to a crystal that really has none."], "caution": "The crystal's structure or ground state is in some doubt; see the notes after the results.", "values": {"anisotropy_constant_MJ_per_m3": null}, "structure": {"cell": {"a": 10.252, "b": 5.725, "c": 7.646, "beta": 131.88}, "sites": [["Ag", "2a", 0, 0, 0], ["Mn", "4h", 0, 0.249, 0.5], ["Mn", "4i", 0.2563, 0, 0.5155], ["O", "4i", 0.1681, 0, 0.6669], ["O", "4i", 0.332, 0, 0.3428], ["O", "8j", 0.0875, 0.242, 0.3201]], "relaxed_in": "r²SCAN+U (U = 1.7 eV on Mn)", "starting_structure": "a calculated one from the Alexandria database"}, "ground_state": {"method": "r²SCAN+U", "program": "dft", "energy_above_hull_meV_per_atom": 78, "magnetic_order": "ferromagnetic"}, "notes_on_the_results": {"notes": ["None of the figures below is given as a value, since it is an oxide or a halide that comes out as a metal, which is often false and then spoils the anisotropy.", "Spin–orbit coupling is added to the collinear state by second variation. In r²SCAN the spin moments within atomic spheres are Ag −0.04, Mn1 3.04, Mn2 2.59 μB. This calculation leaves out the U, so its moments and gap differ from the ground state's. The net spin moment gives μ₀M = 0.91 T.", "The easiest direction comes out as [−0.02 0 1]. Spins along [1 0 0.92] cost 0.217 meV per magnetic atom more, and along b, the hardest, 0.235. The barrier between the first two is K = 0.83 MJ/m³.", "Orbital moments within atomic spheres, in second variation, with the spins along [−0.02 0 1] and then along [1 0 0.92], and positive where parallel to the atom's spin: Ag 0.010 and 0.014; Mn1 −0.018 and −0.011; Mn2 −0.015 and −0.016 μB.", "The remaining notes are on the crystal's structure and ground state.", "The crystal comes out as a metal with its U, which suits insulators: a U favours moments, and an order of charges or orbitals that would open a gap can be missed."]}, "run_times": {"this_property": ["r²SCAN single point with force-theorem magnetic anisotropy, 2 runs (13 atoms, 245 k-points, spin-polarised): 45 s and 2.5 min (1,960-point k-mesh for the non-self-consistent bands) on 16 vCPUs (AMD EPYC).", "pymatgen, Ewald sums of magnetic dipoles: 2 s on 4 vCPUs (AMD EPYC).", "Together these used 52 vCPU-minutes."]}}